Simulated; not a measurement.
{"formula": "Mn2CrNpO8", "space_group": "Cmm2", "property": "refractive index and optical absorption", "method": {"name": "r²SCAN+U by independent particles, moved to HSE06's gap, without excitons, local fields, phonons or spin–orbit coupling", "program": "dft", "known_error": "We have no test on magnets, and in our tests on 54 other crystals with direct gaps over 1.2 eV, it missed the refractive index measured below the gap by 3% on average."}, "notes": ["Spin–orbit coupling, which is left out, splits a partly filled f shell, and may change the gap and this spectrum markedly.", "The onsets share the error of HSE06's gap. We have no test on such magnets, and in our tests on four magnetic dioxides of actinides HSE06 missed the measured gap by 0.3 eV on average.", "The remaining notes are on the crystal's structure and ground state.", "A partly filled 5f shell has several states in r²SCAN, and a calculation can end in one that is up to 0.1 eV per atom above the lowest, with another gap and another ranking of the magnetic orders.", "The ground state's moments on neptunium are the spins alone, without the orbital moments that spin–orbit coupling brings. The real moments on neptunium, and their order, may be quite different, or they may vanish.", "r²SCAN puts the filled 5f levels of neptunium too high and the empty ones too low, so the real gap may be much wider than r²SCAN's, as it was by 1.5 to 2 eV in our tests of three dioxides.", "r²SCAN+U can choose the wrong magnetic order, or give one to a crystal that really has none.", "With a U, an order of the d orbitals can distort a crystal far more than it really does."], "caution": "Some of these results are doubtful; see the notes after them.", "values": {"refractive_index_at_long_wavelengths": 2.64, "electronic_permittivity": 6.97, "refractive_index_at_589_nm": 2.69, "refractive_index_at_589_nm_by_polarisation": {"along a": 2.9, "along b": 2.73, "along c": 2.46}, "birefringence_at_long_wavelengths": 0.261, "birefringence_at_589_nm": 0.437, "abbe_number": null, "onset_of_direct_absorption_at_1_per_μm_eV": 2.0, "onset_above_band_gap_eV": 0.06, "onset_of_direct_absorption_at_10_per_μm_eV": 2.0, "direct_absorption_at_589_nm_per_μm": 9.0, "efficiency_of_an_ideal_solar_cell_0.5_μm_thick_by_direct_absorption_percent": 21.9}, "structure": {"cell": {"a": 6.551, "b": 6.679, "c": 6.016}, "sites": [["Mn", "2a", 0, 0, 0], ["Mn", "2a", 0, 0, 0.4731], ["Cr", "2b", 0, 0.5, 0.2344], ["Np", "2b", 0, 0.5, 0.736], ["O", "4d", 0.1813, 0, 0.7388], ["O", "4d", 0.1907, 0, 0.2271], ["O", "4e", 0, 0.2954, 0.9925], ["O", "4e", 0, 0.3114, 0.4759]], "relaxed_in": "r²SCAN+U (U = 1.7 eV on Mn and 1 eV on Cr)", "starting_structure": "a calculated one from the Alexandria database"}, "ground_state": {"method": "r²SCAN+U", "program": "dft", "energy_above_hull_meV_per_atom": 40, "magnetic_order": "antiferromagnetic"}, "notes_on_the_results": {"notes": ["Every transition is moved up by 1.07 eV, which makes the least direct gap 2.00 eV, as in HSE06. The band gap in HSE06 is 1.94 eV, and without phonons nothing is absorbed between the two.", "The transition across r²SCAN+U's least direct gap is weak: its Kane energy 2|p|²/m is 0.07 eV, as a mean over polarisations (0.00 along a, 0.03 along b and 0.18 along c). No transition at that point up to 3.0 eV higher has a mean Kane energy of 1 eV. But absorption is strong just above that gap, so the transition across the least direct gap doesn't describe the edge.", "The polarisations' onsets lie close together: their spread, from where one reaches 1 per μm to where all do, is 0.03 eV.", "Up to 9 eV, the mean ε₂, smoothed by 0.1 eV, has peaks of 5.4 at 2.7 eV, 3.2 at 3.3 eV, 6.8 at 5.3 eV and 7.0 at 6.4 eV.", "Light of 589 nm lies above the direct gap, so the index there is the real part of a complex one, which we haven't tested and which can change fast with the wavelength. The mean index rises by 0.3563 from 656 to 486 nm, for an Abbe number of 4.7, which doesn't count, since the crystal absorbs at or near those wavelengths.", "Sunlight (AM1.5G) offers 16.0 mA/cm² above the band gap of 1.94 eV, of which a film 500 nm thick on a mirror, with no reflection at its front, absorbs 14.6 by direct transitions. With only the radiative loss of a perfect absorber with that gap, a film's efficiency would be 21.9%. That is as uncertain as the absorption near the edge.", "The shift exceeds the gap that it corrects, so the strength of the absorption near the edge is uncertain. Where that absorption is strong, the index is uncertain too, even at long wavelengths. In a magnet one shift for all transitions is crude, and those within an ion's own shell, which colour many such crystals, are missing. With Np, spin–orbit coupling could lower the edge by anything from almost nothing to about 1.2 eV, and no value from this spectrum is corrected for that. If p, d or f levels of Np form a band edge, spin–orbit coupling mixes them, which can brighten a weak or forbidden transition, though not one that parity forbids. r²SCAN+U misplaces the f levels of Np, so the transitions from or to them are unreliable.", "The remaining notes are on the crystal's structure and ground state.", "The crystal's relaxation began in space group Cmmm with 12 atoms in the primitive cell, and didn't keep that symmetry."]}, "run_times": {"this_property": ["HSE06 single point with band energies, 2 runs (24 atoms, 32 k-points, bands at 5 k-points, spin-polarised): 5.0 to 6.5 min each on 16 vCPUs (Intel Xeon).", "PBEsol+U single point, 2 runs (24 atoms, 16 k-points, spin-polarised): 16 to 40 s each on 4 vCPUs (Intel Xeon).", "PBEsol+U search for the lowest filling of the orbitals (24 atoms, 16 k-points, spin-polarised, light settings): 2.5 min on 4 vCPUs (Intel Xeon).", "r²SCAN+U single point with independent-particle optics, 2 runs (24 atoms, 147 k-points, spin-polarised): 2.1 min (1 k-point for the optics, 84 empty bands) and 20 min (116 empty bands, k·p interpolation between the k-points) on 16 vCPUs (Intel Xeon).", "Together these used 9.2 vCPU-hours."]}}